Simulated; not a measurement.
{"material": "amorphous Al₅₇Ca₄₃ oxide", "nominal_atomic_percent": {"Al": 24.95, "Ca": 18.82, "O": 56.24}, "how_its_cells_were_made": "The learned potential PET-MAD-S 1.6 cooled 6 melts of about 99 atoms (starting temperature 3400 to 4000 K) at 74 to 87 K/ps, with its pressure corrected to DFT's, to 45% of their starting temperature, and then to 300 K in a few ps. VASP, in r²SCAN+rVV10 without spin, then relaxed each glass's atoms and volume at 0 K. Springs kept the hot anions from pairing. So fast a quench leaves more disorder than a real glass has, and the composition may really crystallise or unmix.", "cell": "Number 5 of 6. One cell's values scatter about the glass's.", "atoms_in_the_cell": {"Al": 26, "Ca": 19, "O": 58}, "structure": {"method": "A learned potential's quench, last relaxed in r²SCAN+rVV10 by our DFT code.", "cubic_cell_side_angstrom": 11.096, "positions_angstrom": {"Al": [[5.88, 1.33, 10.59], [7.62, 3.5, 0.99], [8.71, 10.76, 9.19], [4.55, 4.08, 5.03], [4.63, 10.44, 1.87], [1.47, 4.67, 10.12], [8.76, 3.1, 6.7], [7.53, 6.97, 4.51], [0.49, 7.48, 9.5], [6.73, 9.92, 4.03], [10.97, 5.31, 7.98], [3.55, 1.85, 6.42], [7.29, 4.07, 3.8], [5.93, 3.09, 7.81], [6.07, 5.94, 7.47], [9.88, 10.39, 3.22], [4.97, 7.92, 8.76], [9.77, 7.49, 2.95], [6.94, 6.52, 1.68], [1.89, 1.37, 0.79], [3.3, 2.49, 9.32], [3.89, 10.44, 4.89], [10.09, 0.04, 6.28], [4.68, 7.52, 0.72], [9.86, 1.35, 0.37], [0.78, 6.53, 1.33]], "Ca": [[3.11, 5.09, 2.49], [0.48, 1.62, 8.42], [1.64, 1.73, 3.9], [5.16, 4.87, 10.59], [10.59, 3.89, 1.77], [2.05, 9.12, 2.82], [4.84, 1.97, 2.5], [10.97, 9.73, 0.15], [6.1, 10.93, 7.49], [8.59, 4.05, 9.35], [10.53, 5.11, 4.91], [4.62, 7.44, 5.16], [2.84, 5.21, 7.21], [8.59, 7.95, 7.25], [2.12, 9.55, 7.17], [3.1, 10.01, 10.38], [7.57, 9.77, 0.86], [8.45, 7.21, 10.45], [9.38, 1.94, 4.07]], "O": [[6.41, 4.7, 8.74], [2.95, 0.29, 6.01], [10.73, 8.95, 2.7], [6.13, 2.7, 0.62], [11.01, 7.4, 0.08], [0.35, 10.78, 7.25], [8.4, 10.39, 4.19], [1.72, 10.72, 1.1], [3.7, 5.53, 4.64], [0.1, 3.94, 9.23], [8.27, 3.66, 5.14], [5.07, 6.0, 1.57], [7.13, 0.29, 9.88], [6.47, 8.19, 3.9], [8.47, 7.59, 1.8], [1.44, 6.08, 9.04], [2.24, 7.07, 2.02], [2.78, 2.42, 1.91], [5.24, 1.75, 6.82], [0.01, 3.24, 3.79], [5.66, 3.55, 3.8], [2.63, 2.6, 7.71], [4.74, 0.37, 0.44], [4.47, 6.84, 7.41], [0.26, 1.99, 0.9], [2.32, 1.3, 10.12], [9.45, 0.11, 1.63], [8.21, 3.24, 2.58], [8.65, 10.41, 7.4], [9.25, 7.28, 4.65], [9.48, 4.56, 7.33], [4.44, 9.57, 8.48], [7.29, 5.73, 3.3], [3.11, 4.1, 9.94], [8.91, 9.3, 10.13], [3.68, 11.05, 3.24], [5.59, 10.28, 5.33], [6.72, 7.44, 8.56], [10.79, 0.14, 4.48], [6.24, 10.66, 2.51], [9.84, 1.78, 6.41], [8.92, 2.8, 0.09], [6.97, 6.54, 6.08], [10.74, 6.07, 2.64], [10.04, 0.61, 9.88], [5.06, 2.29, 9.32], [1.28, 9.01, 9.38], [5.21, 4.36, 6.65], [7.54, 5.2, 0.47], [0.81, 5.5, 6.52], [6.41, 7.86, 0.53], [3.97, 8.97, 1.33], [3.01, 8.93, 4.97], [7.62, 2.56, 7.88], [4.23, 7.17, 10.17], [3.34, 2.81, 4.98], [10.11, 6.85, 8.62], [1.19, 4.94, 0.71]]}}, "density": {"method": "The volume that VASP's r²SCAN+rVV10 gave after the learned potential's quench.", "known_error": "It was 4% from the measured density (root mean square) in 45 oxide glasses and dense films.", "g_per_cm3": 2.91}, "thermal_conductivity": {"method": "Calculated by the harmonic theory of Allen and Feldman, in r²SCAN+rVV10 without spin, by our plane-wave PAW DFT code. That relaxed the cell's atoms again at its volume, to 0.003 eV/Å, and found its force constants by perturbation theory, at 500 eV and Γ. They were interpolated to 4×4×4 wavevectors, with the long-ranged forces of the Born charges. A mode's diffusivity sums its couplings to the others by the heat flux, and we gave that sum's delta function a Gaussian's standard deviation of 1.2 meV, which is four spacings of the lower half of the modes. The modes have Bose–Einstein statistics, and the structure is frozen at every temperature. Anharmonicity, the long free paths of sound waves, any electrons' heat and a film's interfaces are left out.", "known_error": "It usually reads low, and it failed its check on films. For about 55 bulk oxide glasses at room temperature, it gave a median 0.8 of the measured value, and 0.65 to 1.1 for eight in ten. About a quarter of those were measured as diffusivities, which we multiplied by our own heat capacities. For 19 oxide and nitride films the median was 0.8 too, but that range was 0.5 to 1.6, and it predicted the changes between one laboratory's films no better than assuming none. In–Zn and In–Ga–Zn oxides read 0.45 to 0.75, and no oxide of Hf or Zr could be checked. Other temperatures are nearly unchecked, and the cold values can be much lower still, as Si₃N₄'s was at 100 K.", "at_300_k_w_per_m_k": 1.04, "along_x_y_and_z_at_300_k_w_per_m_k": [0.965, 1.02, 1.12], "by_temperature_w_per_m_k": {"100 K": 0.509, "150 K": 0.723, "200 K": 0.867, "250 K": 0.966, "300 K": 1.04, "400 K": 1.12, "500 K": 1.17, "600 K": 1.2}}, "dielectric_response": {"method": "Perturbation theory in r²SCAN+rVV10 by our DFT code, on a shifted 2×2×2 mesh, with the ions' part from the harmonic modes at Γ. One soft mode can dominate that part in a cell.", "known_error": "These weren't themselves checked against measurements. In 356 oxide cells both constants were a median 2% above those of a method in VASP, whose static constant erred by about 25% against measured oxides. That one was 1.6 to 1.8 times too high for five of nine films with much La or Zr, and only 0.4 to 0.6 of the four highest measured constants, those of Nb₂O₅, SrTa₂O₆, LaLuO₃ and a bismuth borate.", "electronic_dielectric_constant": 2.85, "static_dielectric_constant": 9.83, "mean_born_charges_e": {"Al": 2.51, "Ca": 2.31, "O": -1.88}}, "run_times": ["r²SCAN+rVV10 relaxation, perturbation theory with a field and Allen–Feldman sums in our DFT code (103 atoms): 395 s on 16 vCPUs (AMD EPYC)."]}